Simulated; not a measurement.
{"formula": "NaGaCl2F2", "space_group": "Cmcm", "property": "orbital make-up of the electronic states", "method": {"name": "r²SCAN, with Löwdin's projections of the states", "program": "our DFT code", "known_error": "In our tests on 61 crystals, our DFT code and VASP agreed within 0.05 eV on a centre and 1 point on a share nine times in ten, but another choice of orbitals often changes a share by 10 to 60% of itself, and typically moves a centre by 0.1 eV, or by 0.3 for an early metal's d and 0.7 for a metal's p."}, "notes": ["Our DFT code projects the states on free atoms' orbitals, made orthogonal by Löwdin's method, and our own script averages over energy, so counts and shares are approximate.", "A shell's centre is the mean energy of the middle 80% of its filled states, over all its element's atoms, and its marks are the means around their 10% and 90% points. Its count includes its share of the bonds, so a formally empty shell has one too.", "What a shell has below the lowest energy that is counted, as in the 2s bands of N, O and F, is left out, so its count can be short.", "Energies are from the valence-band top, and states are counted down to −12 eV, or −17 for Ga 4s. A shell may have gaps between its marks, so its centre is a mean and needn't be a level. Weight in a distant band can pull a mark far out, and the centre too.", "The shares of the highest filled and the lowest empty state are means over any states that are degenerate with them. Those within 0.3 eV can differ, since a flatter band nearby can outweigh that state.", "The remaining notes are on the crystal's structure and ground state.", "The gap of a halide in r²SCAN is typically 25 to 35% too narrow, by our tests."], "caution": "Some of these results are doubtful; see the notes after them.", "values": {"filled_shells": {"Ga 4s": {"electrons_per_atom": 0.6, "centre_eV": -6.84, "lower_mark_eV": -14.4, "upper_mark_eV": -4.1}, "Ga 4p": {"electrons_per_atom": 0.7, "centre_eV": -3.18, "lower_mark_eV": -3.9, "upper_mark_eV": -1.4}, "Cl 3p": {"electrons_per_atom": 5.4, "centre_eV": -1.37, "lower_mark_eV": -3.4, "upper_mark_eV": -0.4}, "F 2p": {"electrons_per_atom": 5.6, "centre_eV": -2.98, "lower_mark_eV": -4.7, "upper_mark_eV": -2.0}}, "shares_within_0.3_eV_of_the_valence_band_top_percent": {"Cl 3p": 98, "F 2p": 1, "the rest": 1}, "shares_within_0.3_eV_of_the_conduction_band_bottom_percent": {"Ga 4s": 36, "Cl 3p": 13, "F 2p": 5, "Ga 4p": 1, "the rest": 44}, "shares_of_the_highest_filled_state_percent": {"Cl 3p": 99}, "shares_of_the_lowest_empty_state_percent": {"Ga 4s": 34, "Cl 3p": 12, "F 2p": 4, "the rest": 50}}, "structure": {"cell": {"a": 9.17, "b": 7.198, "c": 7.177}, "sites": [["Na", "4c", 0, 0.1098, 0.25], ["Ga", "4c", 0, 0.6504, 0.25], ["Cl", "8g", 0.1904, 0.4739, 0.25], ["F", "8f", 0, 0.1845, 0.5623]], "relaxed_in": "r²SCAN", "starting_structure": "a calculated one, made by putting other elements into a structure from the Materials Project or the Crystallography Open Database and relaxing it with the learned potential PET-OMat"}, "ground_state": {"method": "r²SCAN", "program": "our DFT code", "energy_above_hull_meV_per_atom": 41, "magnetic_order": "none"}, "notes_on_the_results": {"notes": ["The rest of the states lies in shells that aren't named, such as most elements' outer s, or in no orbital, as between the atoms. At the conduction-band bottom it is so large that the named shells are a poor description. Most metals' empty p shells aren't projected on, so their neighbours' counts and shares take in part of that weight."]}, "run_times": {"this_property": ["Our DFT code, r²SCAN single point with density of states (12 atoms, 100 k-points, 800-point k-mesh for the density of states): 38 s on 16 vCPUs (Intel Xeon)."]}}